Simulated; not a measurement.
{"material": "amorphous Si₅₆B₂₄Sr₂₀ oxide", "nominal_atomic_percent": {"B": 8.96, "O": 62.69, "Si": 20.9, "Sr": 7.46}, "how_its_cells_were_made": "The learned potential PET-MAD-S 1.6 cooled 6 melts of about 100 atoms (starting temperature 4100 to 4300 K) at 110 to 120 K/ps, with its pressure corrected to DFT's, to 45% of their starting temperature, and then to 300 K in a few ps. VASP, in r²SCAN+rVV10 without spin, then relaxed each glass's atoms and volume at 0 K. Springs kept the hot anions from pairing. So fast a quench leaves more disorder than a real glass has, and the composition may really crystallise or unmix.", "cell": "Number 2 of 6. One cell's values scatter about the glass's.", "atoms_in_the_cell": {"B": 10, "O": 64, "Si": 21, "Sr": 7}, "structure": {"method": "A learned potential's quench, last relaxed in r²SCAN+rVV10 by our DFT code.", "cubic_cell_side_angstrom": 11.451, "positions_angstrom": {"B": [[0.8, 0.09, 2.01], [6.62, 3.55, 7.36], [4.18, 6.37, 11.29], [4.26, 10.37, 9.71], [8.23, 6.45, 10.5], [8.93, 2.72, 10.88], [1.88, 10.9, 9.81], [7.76, 4.15, 9.45], [3.44, 1.24, 9.54], [3.24, 5.86, 8.97]], "O": [[5.81, 4.77, 3.69], [5.24, 2.15, 3.65], [8.6, 4.63, 1.75], [2.52, 9.47, 3.63], [1.72, 5.53, 2.87], [6.74, 2.16, 7.46], [5.18, 9.72, 10.64], [10.25, 5.37, 6.32], [7.22, 11.4, 2.77], [3.76, 10.11, 5.89], [5.1, 0.51, 1.19], [7.45, 1.06, 5.21], [8.09, 2.35, 0.53], [10.2, 2.89, 11.01], [10.52, 10.91, 5.61], [8.98, 2.98, 6.38], [8.52, 9.41, 6.7], [1.41, 10.45, 1.4], [10.57, 3.7, 4.31], [10.63, 10.26, 8.1], [3.51, 2.5, 9.91], [4.51, 0.36, 9.65], [1.45, 5.04, 6.16], [9.5, 9.78, 10.48], [1.01, 7.95, 2.19], [2.19, 0.67, 9.2], [6.97, 4.41, 8.35], [0.57, 10.77, 10.17], [3.82, 5.75, 5.42], [3.62, 3.86, 2.37], [1.48, 4.0, 0.78], [6.35, 6.57, 5.51], [8.9, 6.82, 0.24], [5.16, 7.31, 0.15], [0.44, 11.34, 3.36], [0.17, 8.33, 9.44], [2.11, 6.66, 9.01], [4.62, 8.12, 4.36], [4.12, 5.88, 10.01], [9.53, 0.75, 3.56], [0.1, 6.78, 4.5], [8.14, 2.85, 9.71], [3.43, 8.88, 1.24], [8.38, 7.19, 2.72], [3.32, 3.15, 6.09], [2.18, 8.94, 7.69], [5.99, 9.47, 1.61], [7.77, 7.31, 9.64], [8.11, 5.05, 10.38], [3.37, 5.94, 0.83], [0.59, 1.21, 1.34], [8.79, 0.48, 7.4], [10.69, 6.03, 2.09], [6.06, 3.58, 1.5], [7.9, 2.6, 3.12], [4.47, 7.79, 6.94], [3.49, 5.05, 7.92], [4.86, 10.72, 3.66], [2.89, 10.05, 10.08], [6.17, 3.98, 6.16], [9.81, 9.56, 3.44], [4.64, 9.88, 8.36], [8.24, 4.99, 4.85], [0.35, 7.27, 7.05]], "Si": [[9.58, 4.17, 5.41], [6.65, 5.04, 5.02], [3.03, 4.65, 6.39], [2.53, 4.8, 1.63], [10.46, 10.92, 3.98], [8.08, 1.66, 6.61], [2.08, 9.17, 2.09], [4.77, 7.02, 5.55], [5.09, 3.52, 2.89], [3.71, 9.18, 7.27], [1.2, 7.79, 8.33], [4.88, 8.86, 0.54], [7.65, 3.35, 1.73], [9.09, 6.18, 1.74], [0.25, 6.05, 5.99], [9.61, 10.57, 6.9], [10.84, 9.77, 9.63], [0.53, 6.6, 2.92], [7.96, 1.08, 3.66], [3.94, 9.58, 4.34], [5.7, 11.01, 2.26]], "Sr": [[5.63, 2.06, 10.99], [7.29, 9.35, 8.9], [8.65, 9.26, 1.32], [8.96, 7.74, 4.96], [4.64, 1.35, 5.68], [1.03, 2.33, 10.65], [10.99, 3.2, 2.11]]}}, "density": {"method": "The volume that VASP's r²SCAN+rVV10 gave after the learned potential's quench.", "known_error": "It was 4% from the measured density (root mean square) in 45 oxide glasses and dense films.", "g_per_cm3": 2.58}, "thermal_conductivity": {"method": "Calculated by the harmonic theory of Allen and Feldman, in r²SCAN+rVV10 without spin, by our plane-wave PAW DFT code. That relaxed the cell's atoms again at its volume, to 0.003 eV/Å, and found its force constants by perturbation theory, at 500 eV and Γ. They were interpolated to 4×4×4 wavevectors, with the long-ranged forces of the Born charges. A mode's diffusivity sums its couplings to the others by the heat flux, and we gave that sum's delta function a Gaussian's standard deviation of 1.5 meV, which is four spacings of the lower half of the modes. The modes have Bose–Einstein statistics, and the structure is frozen at every temperature. Anharmonicity, the long free paths of sound waves, any electrons' heat and a film's interfaces are left out.", "known_error": "It usually reads low, and it failed its check on films. For about 55 bulk oxide glasses at room temperature, it gave a median 0.8 of the measured value, and 0.65 to 1.1 for eight in ten. About a quarter of those were measured as diffusivities, which we multiplied by our own heat capacities. For 19 oxide and nitride films the median was 0.8 too, but that range was 0.5 to 1.6, and it predicted the changes between one laboratory's films no better than assuming none. In–Zn and In–Ga–Zn oxides read 0.45 to 0.75, and no oxide of Hf or Zr could be checked. Other temperatures are nearly unchecked, and the cold values can be much lower still, as Si₃N₄'s was at 100 K.", "cautions": ["Some of these results are doubtful; see the notes after them."], "at_300_k_w_per_m_k": 0.648, "along_x_y_and_z_at_300_k_w_per_m_k": [0.632, 0.59, 0.721], "by_temperature_w_per_m_k": {"100 K": 0.353, "150 K": 0.466, "200 K": 0.545, "250 K": 0.603, "300 K": 0.648, "400 K": 0.71, "500 K": 0.751, "600 K": 0.779}, "notes_on_the_results": {"cautions": ["In this cell, some interpolated modes away from Γ are imaginary, and are left out."]}}, "dielectric_response": {"method": "Perturbation theory in r²SCAN+rVV10 by our DFT code, on a shifted 2×2×2 mesh, with the ions' part from the harmonic modes at Γ. One soft mode can dominate that part in a cell.", "known_error": "These weren't themselves checked against measurements. In 356 oxide cells both constants were a median 2% above those of a method in VASP, whose static constant erred by about 25% against measured oxides. That one was 1.6 to 1.8 times too high for five of nine films with much La or Zr, and only 0.4 to 0.6 of the four highest measured constants, those of Nb₂O₅, SrTa₂O₆, LaLuO₃ and a bismuth borate.", "electronic_dielectric_constant": 2.29, "static_dielectric_constant": 5.41, "mean_born_charges_e": {"B": 2.18, "O": -1.65, "Si": 3.18, "Sr": 2.39}}, "run_times": ["r²SCAN+rVV10 relaxation, perturbation theory with a field and Allen–Feldman sums in our DFT code (102 atoms): 484 s on 16 vCPUs (AMD EPYC)."]}